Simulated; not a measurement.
{"formula": "MgCO3", "space_group": "R-3c", "property": "point defect", "of": {"defect": "Zn on Mg's site"}, "method": {"name": "r²SCAN supercell at one k-point, searched from several starting structures in PBEsol, corrected for its size, and set against HSE06's band edges", "program": "VASP 6.6.1, with our DFT code for the band edges and the permittivity, and pydefect 0.10.1 for the correction", "known_error": "This sort of defect wasn't checked systematically, but donors' levels deeper than 0.1 eV were 0.4 eV from measured ones on average, and anion vacancies' 0.6 eV; formation energies were 0.5 eV off for Schottky and Frenkel pairs, nearly all in halides, and a like calculation of neutral oxygen vacancies was 0.8 eV off."}, "notes": ["Charges from +2 to −2 were calculated, in a supercell of 110 atoms whose images lie 10.3 Å apart. There, at one mean-value k-point, away from Γ, VASP relaxed 14 defect structures with PBEsol, and then, with r²SCAN, the best at each charge that the defect held. A relaxation stops, often at its first step in the second functional, once it is predicted to gain under 4 meV more in the first or 8 meV in the second, and that gain is counted. One that runs out of steps may have up to 50 meV left. The size correction (after Kumagai and Oba) uses a static permittivity of 5.5 to 7.1 by axis.", "O₂ is taken as no richer than at 1000 K and 1 bar, and all else is at 0 K.", "An electron that might trap itself beside it wasn't sought. Only the nearest neighbours are listed, so longer bonds may be left out. HSE06 often makes so wide a gap too narrow, by a few tenths of an eV or, in the widest, by over 2 eV, so levels may lie further from one edge or both than is given, and one just inside the true gap may be missed. The edges' error also passes into the formation energies of charged states, and of those with a shallow or localised carrier.", "The remaining notes are on the crystal's structure and ground state.", "The gap in r²SCAN is typically 20 to 30% too narrow, by our tests."], "caution": "Some of these results are doubtful; see the notes after them.", "values": {"host_band_gap_eV": 7.16, "stable_charges": [0], "further_charges_may_be_stable": true, "transition_levels": [], "formation_energy_with_fermi_level_at_valence_band_top_eV": {"0": 0.08}, "formation_energy_with_fermi_level_in_mid_gap_eV": 0.08, "growth_for_these_energies": {"favours_the_defect": "most", "chemical_potentials_from_elements_at_0_K_eV": {"Zn": -0.97, "Mg": -4.15}, "in_equilibrium_with": ["solid MgZn₃(CO₃)₄ (structure by analogy)"]}}, "structure": {"cell": {"a": 4.636, "c": 14.949}, "sites": [["Mg", "6b", 0, 0, 0], ["C", "6a", 0, 0, 0.25], ["O", "18e", 0.277, 0, 0.25]], "relaxed_in": "r²SCAN", "starting_structure": "a measured one from the Crystallography Open Database"}, "ground_state": {"method": "r²SCAN", "program": "our DFT code", "energy_above_hull_meV_per_atom": 0, "magnetic_order": "none"}, "notes_on_the_results": {"notes": ["Aligned by the mean electrostatic potential, HSE06's valence-band top lies 0.94 eV below r²SCAN's, and its conduction-band bottom 0.44 eV above r²SCAN's, whose gap is 5.78 eV with the supercell's settings. Unless it is said below, a deep level stays put while those edges move, so its depth changes by that edge's shift.", "At a charge of 0, it has 6 O at 2.12 Å, where Mg had 6 O at 2.10 Å. At a charge of −2, it has 6 O at 2.23 Å, where Mg had 6 O at 2.10 Å. At a charge of +1 the defect has the localised hole. 48% of its orbital is on one O, with 42% in all on two more O nearby. The first O's bond to C, of 1.29 Å, hardly changes, its bond to Mg, of 2.09 Å, lengthens by 0.09 Å, and its bond to Zn, of 2.12 Å, lengthens by 0.32 Å.", "The following capture's numbers are only for information, and aren't settled, since the energy of one of its two charges isn't. At a charge of +1 the defect can capture an electron from the conduction-band bottom, which frees 6.20 eV. The atoms then move, by 2.3 amu^½ Å in mass-weighted distance, and give 1.27 eV to phonons, so the emission peaks at 4.92 eV. Of that relaxation, 0.41 eV is the correction for the cell's size, mostly for the ions' polarisation beyond it. The motion and its forces are only those within the cell. By the forces that set off that motion, the phonons' mean energy is 92 meV, and so the Huang–Rhys factor is 14. That makes the band 0.81 eV wide at half its height in the cold, and 0.83 eV at 300 K. The two states' parabolas cross 4.8 eV up, which is the classical barrier to capture without light. Any error in HSE06's gap passes into these energies.", "At a charge of −2, but for the move of the conduction-band bottom to HSE06's, electrons are bound hardly more deeply than in the perfect crystal, if at all, and may lie on the host. So that charge isn't counted. The charge −1 misses being stable by 0.19 eV. But its electron is taken to move with the conduction-band bottom from r²SCAN to HSE06, which adds 0.44 eV, while those at −2 aren't, in much the same structure. So it may be stable, and its energy and levels aren't settled. A hole traps itself beside it by 0.97 eV, and in the perfect crystal by 0.87 eV, so the defect hardly binds it, and the energy and levels at a charge of +1 aren't counted. Whether a charge more negative than 0 is stable isn't known, since that turns on an energy that this method can't give.", "These numbers aren't settled, and are only for information. With the Fermi level at the valence-band top, the formation energy came out at −0.89 eV at a charge of +1, 7.41 eV at −1 and 14.37 eV at −2. A localised carrier's energy is from an orbital of the distorted cell without it, and moves with its band edge from r²SCAN to HSE06. Counted from the valence-band top, the runs put the level (+1/0) at 0.97 eV and the level (0/−2) at 7.14 eV.", "The remaining notes are on the crystal's structure and ground state.", "Learned potentials relaxed some other structures of this formula and put them higher, and DFT didn't calculate them, so one may still be lower."]}, "run_times": {"this_property": ["Our DFT code, r²SCAN single point (10 atoms, 100 k-points): 6 s on 4 vCPUs (AMD EPYC).", "Our DFT code, HSE06 single point with band energies (10 atoms, 4×4×4 k-mesh, bands at 4 k-points): 15 s on 16 vCPUs (AMD EPYC).", "Our DFT code, r²SCAN single point with band energies (10 atoms, 200 k-points, bands at 4 k-points): 4 s on 4 vCPUs (AMD EPYC).", "Our DFT code, r²SCAN DFPT Γ-point phonons, permittivity and Born charges with their ground state (10 atoms, 100 k-points, further k-points of its own for the field's response): 9 s on 16 vCPUs (AMD EPYC).", "pydefect, finite-size charge corrections, 18 runs: 2 to 6 s each on 4 vCPUs (AMD EPYC), summing to 59 s.", "Its runs, timed or not, include those on the perfect crystal, and any on an element, but not those behind its hull of competing phases."]}}